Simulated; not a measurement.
{"formula": "NbFe2B4", "space_group": "Immm", "property": "magnetic moments under pressure", "method": {"name": "r²SCAN, from cells of slightly less and more volume with the shape and atoms relaxed, at 0 K", "program": "dft", "known_error": "In our tests of r²SCAN on three strongly magnetic metals, the net moment's fall with pressure was within 12% of the measured one in two of them, but three times too small in YFe₂, and in 29 crystals whose d ln m/d ln V was 1 or more, another meta-GGA found no magnetic order in half, and typically differed by a factor of two in the rest."}, "notes": ["The remaining notes are on the crystal's structure and ground state.", "r²SCAN puts the magnetic metals Cr, Fe and Co too low in energy beside many of their compounds, so one that has been made can seem unstable, most of all where that element is among its competing phases.", "r²SCAN can give a metal moments that are too large, or that the real one lacks, and can choose the wrong order."], "caution": "The crystal's structure or ground state is in some doubt; see the notes after the results.", "structure": {"cell": {"a": 2.999, "b": 3.187, "c": 12.718}, "sites": [["Nb", "2a", 0, 0, 0], ["Fe", "4j", 0.5, 0, 0.1855], ["B", "4i", 0, 0, 0.4265], ["B", "4j", 0.5, 0, 0.3514]], "relaxed_in": "r²SCAN", "starting_structure": "a calculated one, made by putting other elements into a structure from the Materials Project or the Crystallography Open Database and relaxing it with the learned potential PET-OMat"}, "values": {"log_moment_slope_with_log_volume": 2.26, "hydrostatic_bulk_modulus_GPa": 242}, "ground_state": {"method": "r²SCAN", "program": "dft", "energy_above_hull_meV_per_atom": 33, "magnetic_order": "antiferromagnetic"}, "notes_on_the_results": {"notes": ["With 2% less and more volume (steps of 0.02 in ln V), and the shape and atoms relaxed, in the same magnetic order, the pressure changes by +5.07 and −4.61 GPa, which is a bulk modulus of 242 GPa. Each 1% of volume changes a by 0.30%, b by 0.37% and c by 0.34%.", "The integral of the spin density's size, which is 0.68 μB per atom, changes by −4.58% when squeezed and by +4.48% when stretched, so d ln m/d ln V is 2.26.", "The remaining notes are on the crystal's structure and ground state.", "In its magnetic order, a distortion shifts atoms by up to 0.01 Å, which is averaged out in the structure that is given."]}, "run_times": {"this_property": ["r²SCAN relaxation in a fixed cell, 7 runs (14 atoms, 768 k-points, spin-polarised): from 37 s (3 steps) to 68 s (5 steps) on 16 vCPUs (AMD EPYC), summing to 6.0 min."]}}